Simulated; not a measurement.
{"formula": "Ag2GeTe3", "space_group": "Cmc2_1", "property": "spontaneous polarisation and its reversal", "method": {"name": "r²SCAN+rVV10, with a search for a non-polar structure from which the Berry phase could be followed, at 0 K", "program": "The DFT code, with our own scripts for that search", "known_error": "In our tests on eight crystals a second program repeated the reference's energy within about 4 meV per atom, but those references all had sound paths to their crystals, and lay less than 200 meV per atom above them."}, "notes": ["The reference was relaxed with its symmetry held, and is given with its own axes, origin and order of sites.", "The search went on to far references, which take a large shear, or a shift of over 1.2 Å for some atom or 0.56 Å as a root mean square.", "Of six far references that were found, DFT was given only the one that a learned potential, PET-OMat, chose after relaxing each itself. No value here is the potential's.", "References were sought only in the crystal's primitive cell. An antipolar order that needs a larger cell wasn't tried, and could lie far lower, even below the crystal.", "The values leave out spin–orbit coupling.", "The remaining notes are on the crystal's structure and ground state.", "The ground state's two gaps alone don't show whether spin–orbit coupling has inverted the bands.", "r²SCAN+rVV10 puts Cu's and Ag's filled d levels too high, so such a compound's gap is typically 0.6 to 1.1 eV too narrow, and can close.", "With spin–orbit coupling a gap in r²SCAN+rVV10 is usually too narrow, unless the bands are inverted, so it needn't be nearer the real one than the gap without."], "caution": "Some of these results are doubtful; see the notes after them.", "values": {"spontaneous_polarisation_μC_per_cm2": null, "switching_barrier_upper_bound_meV_per_atom": null, "polar_well_depth_upper_bound_meV_per_atom": null, "ideal_switching_field_upper_bound_MV_per_cm": null, "reference_energy_above_the_crystal_meV_per_atom": 113, "reference_structure": {"space_group": "Cmcm", "cell": {"a": 13.379, "b": 9.007, "c": 5.806}, "sites": [["Ag", "8g", 0.1631, 0.1505, 0.25], ["Ge", "4c", 0, 0.6607, 0.25], ["Te", "4c", 0, 0.3459, 0.25], ["Te", "8g", 0.1629, 0.8355, 0.25]]}}, "structure": {"cell": {"a": 13.237, "b": 7.665, "c": 7.277}, "sites": [["Ag", "8b", 0.1619, 0.1603, 0], ["Ge", "4a", 0, 0.3379, 0.4751], ["Te", "4a", 0, 0.3388, 0.8473], ["Te", "8b", 0.1621, 0.1807, 0.3775]], "relaxed_in": "r²SCAN+rVV10", "starting_structure": "a calculated one from the Alexandria database"}, "ground_state": {"method": "r²SCAN+rVV10", "program": "dft", "energy_above_hull_meV_per_atom": 19, "magnetic_order": "none"}, "notes_on_the_results": {"notes": ["No polarisation or barrier is given. The reference is a non-polar structure halfway to the reversed crystal, but it has no gap, or one under 0.15 eV, in r²SCAN+rVV10 (whose gaps are usually too narrow). Each atom is taken straight to a nearby place of its kind in the reversed copy, so routes on which a group turns far, and most on which layers slide, aren't tried.", "With no path to it, a reference this high says little of how firmly the crystal is polar, and no depth is given for the polar well.", "A far one, in space group I4/mmm, lies 13.5 meV per atom above the crystal. It gives no polarisation, since it has no gap, or one under 0.15 eV, in r²SCAN+rVV10 (whose gaps are usually too narrow).", "The remaining notes are on the crystal's structure and ground state.", "Another structure of this formula, one from our own calculations in space group Cc, lies 6 meV per atom below the crystal."]}, "run_times": {"this_property": ["r²SCAN+rVV10 relaxation, 5 runs (12 atoms): from 16 s (60 k-points, 12 steps) to 33 s (60 k-points, 15 steps) on 16 vCPUs (AMD EPYC), summing to 1.8 min.", "r²SCAN+rVV10 single point, 2 runs (12 atoms): 10 s (288 k-points) and 12 s (252 k-points) on 16 vCPUs (AMD EPYC).", "The learned potential PET-OMat, screening of polarisation-switching paths (12 atoms, 6 paths): 35 s on 4 vCPUs (AMD EPYC).", "Together these used 36 vCPU-minutes."]}}